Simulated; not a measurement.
{"material": "amorphous Ge₁₇As₁₀Te₇₃", "nominal_atomic_percent": {"As": 10.0, "Ge": 17.0, "Te": 73.0}, "how_its_cells_were_made": "A learned potential (a NEP) cooled 6 melts of about 100 atoms (starting temperature 1200 K) at 0.7 K/ps, under 0.3 GPa, and another, PET-MAD, annealed them. VASP, in r²SCAN+rVV10 without spin, then relaxed each glass's atoms and volume at 0 K. The melts were cooled under a load, which was chosen to bring six trial glasses near their measured densities. So fast a quench leaves more disorder than a real glass has, and the composition may really crystallise or unmix.", "cell": "Number 4 of 6. One cell's values scatter about the glass's.", "atoms_in_the_cell": {"As": 10, "Ge": 17, "Te": 73}, "structure": {"method": "A learned potential's quench, last relaxed in r²SCAN+rVV10 by our DFT code.", "cubic_cell_side_angstrom": 15.111, "positions_angstrom": {"As": [[12.08, 6.68, 4.1], [12.83, 3.75, 1.89], [12.88, 12.68, 10.77], [1.46, 4.49, 2.1], [5.16, 2.54, 1.93], [2.92, 5.02, 10.02], [4.24, 12.61, 0.78], [10.76, 7.82, 14.94], [13.73, 5.21, 10.39], [6.76, 3.56, 11.26]], "Ge": [[11.16, 13.03, 13.88], [8.09, 8.8, 9.75], [1.86, 14.62, 11.31], [0.95, 10.64, 11.85], [4.59, 1.73, 5.25], [6.5, 4.58, 2.28], [12.75, 11.28, 14.68], [13.38, 14.27, 8.97], [4.91, 10.82, 12.61], [8.95, 4.85, 8.52], [11.64, 14.79, 2.46], [6.15, 3.94, 13.67], [0.47, 6.4, 7.56], [2.84, 0.66, 3.03], [10.52, 12.23, 10.18], [3.09, 3.2, 0.74], [3.92, 8.69, 9.6]], "Te": [[13.61, 1.22, 1.66], [4.92, 6.52, 11.06], [13.86, 9.56, 13.0], [12.98, 6.47, 0.07], [11.36, 9.91, 1.33], [9.13, 12.24, 12.4], [7.41, 5.78, 0.05], [13.34, 10.65, 7.78], [5.88, 13.3, 13.58], [3.1, 4.48, 4.21], [2.21, 1.54, 6.61], [3.32, 10.3, 0.02], [11.86, 3.43, 13.39], [5.12, 6.33, 3.68], [6.06, 14.37, 10.92], [7.13, 9.67, 13.84], [0.03, 0.78, 9.97], [14.58, 3.13, 13.64], [6.57, 11.84, 1.56], [2.97, 1.65, 12.24], [5.51, 14.67, 6.84], [6.55, 1.74, 14.97], [8.96, 12.18, 4.78], [6.2, 10.6, 10.0], [0.03, 6.84, 5.0], [5.4, 3.66, 7.08], [6.43, 13.11, 4.12], [8.66, 3.72, 3.51], [2.16, 0.75, 0.45], [9.72, 6.69, 2.64], [13.81, 13.39, 6.57], [14.55, 12.65, 0.9], [8.24, 9.66, 5.69], [3.49, 9.53, 4.42], [9.71, 13.72, 8.18], [10.44, 3.48, 0.87], [8.24, 7.47, 12.14], [3.3, 12.97, 9.81], [11.48, 7.27, 6.54], [13.4, 1.13, 6.04], [12.34, 9.89, 5.33], [3.1, 6.35, 7.73], [15.11, 4.0, 8.42], [11.03, 8.5, 12.33], [1.75, 6.8, 0.9], [2.59, 8.55, 12.0], [4.04, 2.6, 9.64], [7.46, 6.94, 7.94], [5.31, 8.13, 0.26], [4.29, 10.8, 6.69], [1.09, 11.3, 9.29], [12.96, 12.62, 3.19], [9.2, 4.62, 11.17], [12.28, 4.06, 4.49], [10.31, 0.5, 4.58], [0.7, 9.51, 4.82], [14.2, 7.65, 9.4], [12.44, 14.71, 12.38], [2.97, 13.12, 3.49], [14.55, 8.1, 1.72], [11.32, 0.79, 8.61], [3.04, 13.47, 6.38], [9.82, 14.25, 0.65], [10.42, 9.85, 9.02], [11.39, 4.63, 7.79], [7.9, 2.66, 7.56], [7.79, 0.98, 3.51], [0.26, 5.49, 12.41], [3.63, 4.62, 13.73], [7.92, 1.21, 11.63], [0.55, 1.61, 4.32], [7.7, 8.57, 3.25], [1.35, 12.88, 13.23]]}}, "density": {"method": "The volume that VASP's r²SCAN+rVV10 gave after the learned potential's quench.", "known_error": "It was about 4% under the measured density in 32 chalcogenide glasses and films.", "g_per_cm3": 5.44}, "thermal_conductivity": {"method": "Calculated by the harmonic theory of Allen and Feldman, in r²SCAN+rVV10 without spin, by our plane-wave PAW DFT code. That relaxed the cell's atoms again at its volume, to 0.003 eV/Å, and found its force constants by perturbation theory, at 300 eV and Γ. They were interpolated to 4×4×4 wavevectors. The long-ranged forces of the Born charges are left out in this cell, where the filled and empty levels at that k-point, which may be a defect's, lie within 0.5 eV, and the levels there are smeared by 0.05 eV. A mode's diffusivity sums its couplings to the others by the heat flux, and we gave that sum's delta function a Gaussian's standard deviation of 0.27 meV, which is four spacings of the lower half of the modes. The modes have Bose–Einstein statistics, and the structure is frozen at every temperature. Anharmonicity, the long free paths of sound waves, any electrons' heat and a film's interfaces are left out.", "known_error": "It usually reads low, and it failed its check on changes. For about 35 chalcogenide glasses and films at room temperature, it gave a median of about 0.75 of the measured value, and 0.6 to 1.15 for eight in ten. Most bulk selenides read about 0.7, as did Ge₂Sb₂Te₅, the best-measured film, while one laboratory's films and two Te-rich glasses mostly read high. It followed the changes among bulk Ge–Ga–Se glasses, but among like tellurides it did worse than assuming none. Other temperatures are unchecked, and many such glasses soften or crystallise below 600 K.", "at_300_k_w_per_m_k": 0.124, "along_x_y_and_z_at_300_k_w_per_m_k": [0.118, 0.129, 0.126], "by_temperature_w_per_m_k": {"100 K": 0.118, "150 K": 0.122, "200 K": 0.123, "250 K": 0.124, "300 K": 0.124, "400 K": 0.125, "500 K": 0.125, "600 K": 0.125}}, "run_times": ["r²SCAN+rVV10 relaxation, perturbation theory and Allen–Feldman sums in our DFT code (100 atoms): 2,872 s on 16 vCPUs (AMD EPYC)."]}